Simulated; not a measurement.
{"formula": "Ni2RhS4", "space_group": "Imma", "property": "Bader charges", "method": {"name": "r²SCAN, with Bader's analysis of the density", "program": "our DFT code", "known_error": "In our tests on over 100 crystals, our DFT code's and VASP's mean charges of an element differed by 0.01 e in the median, and by about 0.3 e at most, in perchlorates, where our DFT code's match a calculation with all the electrons."}, "notes": ["Sites are numbered by element in the order of the structure's list, and are given only where an element's atoms differ by 0.05 e or more.", "A Bader charge is not an oxidation state: in a salt it's usually smaller, and in an alloy it also counts how the atoms share the space.", "Our own script averages the atoms' charges, and gives any maximum of the density on a bond between two like atoms of a non-metal or metalloid to those atoms.", "Electrons between the atoms, as in an electride, count as an atom's unless the density has a maximum there.", "The remaining notes are on the crystal's structure and ground state.", "Without a U, r²SCAN can turn an insulating sulfide or selenide with moments into a metal, as r²SCAN did GaV₄S₈ in our tests, though most such metals had no gap in HSE06 either."], "caution": "The crystal's structure or ground state is in some doubt; see the notes after the results.", "structure": {"cell": {"a": 6.721, "b": 6.784, "c": 9.537}, "sites": [["Ni", "4c", 0.25, 0.25, 0.25], ["Ni", "4e", 0, 0.25, 0.6252], ["Rh", "4a", 0, 0, 0], ["S", "8h", 0, 0.0159, 0.2471], ["S", "8i", 0.2404, 0.25, 0.0108]], "relaxed_in": "r²SCAN", "starting_structure": "a calculated one from the Materials Project"}, "values": {"mean_charges_e": {"Ni": 0.66, "Rh": 0.6, "S": -0.48}, "charges_of_unlike_sites_e": {"Ni1": 0.74, "Ni2": 0.57}, "mean_basin_volumes_Å3": {"Ni": 11.0, "Rh": 13.3, "S": 18.3}}, "ground_state": {"method": "r²SCAN", "program": "our DFT code", "energy_above_hull_meV_per_atom": 0, "magnetic_order": "ferrimagnetic", "kind_of_order_is_decided_in_this_method": false}, "notes_on_the_results": {"notes": ["The remaining notes are on the crystal's structure and ground state.", "DFT often gives a metal weak moments that the real one lacks, so this one's may not be real."]}, "run_times": {"this_property": ["Our DFT code, r²SCAN single point with Bader charges (14 atoms, 432 k-points, spin-polarised): 63 s on 16 vCPUs (AMD EPYC)."]}}